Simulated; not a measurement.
{"formula": "SrS2", "space_group": "I4/mcm", "property": "dielectric response", "method": {"name": "r²SCAN perturbation theory, at 0 K", "program": "our DFT code", "known_error": "In our tests against measurements, in r²SCAN, electronic permittivities of main-group and closed-shell compounds were typically 4% too high (65 crystals), and static ones under 20 were 4% off (85, mostly measured at room temperature)."}, "notes": ["The indices and the reflectance, at normal incidence, hold well below the gap and above the vibrations, and the polarisability is by Clausius and Mossotti's relation. A single permittivity is a mean over directions, and the single index and the reflectance follow from the mean electronic permittivity. The principal indices are listed lowest first, and the birefringence is their spread.", "Tensors have x along a and y in the plane of a and b, and a Born tensor is that of the atom at its site's listed position, with a row for each direction of the field.", "The listed frequencies are harmonic, at Γ and transverse, with each degenerate set given once. Stability away from Γ wasn't calculated.", "The remaining notes are on the crystal's structure and ground state.", "The measured crystal that matches it was made under high pressure, and may be only metastable at normal pressure.", "The gap in r²SCAN is typically 20 to 30% too narrow, by our tests."], "caution": "The crystal's structure or ground state is in some doubt; see the notes after the results.", "structure": {"cell": {"a": 6.128, "c": 7.683}, "sites": [["Sr", "4a", 0, 0, 0.25], ["S", "8h", 0.1218, 0.6218, 0]], "relaxed_in": "r²SCAN", "starting_structure": "a measured one from the Crystallography Open Database"}, "values": {"static_permittivity": 9.42, "electronic_permittivity": 4.94, "ionic_permittivity": 4.48, "refractive_index": 2.22, "principal_refractive_indices": [2.054, 2.301, 2.301], "birefringence": 0.247, "reflectance_below_the_gap": 0.144, "electronic_polarisability_Å3_per_formula_unit": 9.77, "static_permittivity_tensor": [[9.55, 0, 0], [0, 9.55, 0], [0, 0, 9.15]], "electronic_permittivity_tensor": [[5.3, 0, 0], [0, 5.3, 0], [0, 0, 4.22]], "born_charges_e": [{"site": "Sr", "mean": 2.5, "tensor": [[2.45, 0, 0], [0, 2.45, 0], [0, 0, 2.62]]}, {"site": "S", "mean": -1.25, "tensor": [[-1.22, 0.42, 0], [0.42, -1.22, 0], [0, 0, -1.31]]}], "infrared_active_frequencies_cm-1": [144, 160, 198], "permittivity_that_each_adds": [1.78, 1.64, 1.05], "other_optical_frequencies_cm-1": [87, 96, 157, 182, 210, 252, 473, 485], "highest_polar_longitudinal_frequency_cm-1": 236}, "measured": ["Measured on SrS2 (C2/c): highest zone-centre phonon 474 cm⁻¹ (nanostructure, Raman)."], "ground_state": {"method": "r²SCAN", "program": "our DFT code", "energy_above_hull_meV_per_atom": 22, "magnetic_order": "none"}, "notes_on_the_results": {"notes": ["Of the 4.48 that the ions add to the mean permittivity, 1.78 comes from the vibration at 144 cm⁻¹ (kinetic energy 70% S and 30% Sr), 1.64 from that at 160 cm⁻¹ (58% S and 42% Sr) and 1.05 from that at 198 cm⁻¹ (88% S and 12% Sr). The polar vibrations' mean frequency, weighted by what each adds and taken over inverse squares, is 159 cm⁻¹.", "The lowest optical vibration's kinetic energy is 53% S and 47% Sr, and the highest one's 100% S.", "The structure's symmetry forbids piezoelectricity.", "The remaining notes are on the crystal's structure and ground state.", "Only estimates put some other structures of this formula higher, so one may still be lower. They rest partly on a stored DFT result in ABINIT's r²SCAN, shifted by a fit to the scale of our DFT code's r²SCAN, and partly on a structure that a learned potential relaxed, and DFT didn't."]}, "run_times": {"this_property": ["Our DFT code, r²SCAN DFPT Γ-point phonons, permittivity and Born charges with their ground state (6 atoms, 5×5×5 k-mesh, 5×5×5 k-mesh for the density and further k-points of its own for the field's response): 10 s on 16 vCPUs (AMD EPYC)."]}}